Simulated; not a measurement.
{"formula": "CaSiN2", "space_group": "Pbca", "property": "relaxed structure and ground state", "method": {"name": "revPBE+D3", "program": "dft", "in_general": "The crystal is relaxed with density functional theory in a plane-wave PAW code, using revPBE+D3, with spin. That is revPBE, a GGA functional, with the D3(BJ) correction for dispersion forces. DFT starts from a learned potential's guess (PET-MAD or PET-OMat) where that lies near the starting structure, and from the starting structure too where the guess goes far. A few collinear magnetic orders are tried wherever a moment survives, and the relaxation keeps the starting symmetry unless such an order lowers it. All this is at 0 K, for perfectly ordered crystals, without zero-point energy, spin–orbit coupling or a Hubbard U."}, "structure": {"cell": {"a": 5.07, "b": 10.105, "c": 14.82}, "sites": [["Ca", "8c", 0.1553, 0.2266, 0.1868], ["Ca", "8c", 0.2434, 0.5117, 0.5648], ["Si", "8c", 0.1836, 0.2299, 0.4369], ["Si", "8c", 0.2301, 0.5162, 0.8117], ["N", "8c", 0.097, 0.5237, 0.2139], ["N", "8c", 0.151, 0.72, 0.035], ["N", "8c", 0.1894, 0.572, 0.4096], ["N", "8c", 0.2158, 0.1817, 0.8366]], "relaxed_in": "revPBE+D3", "starting_structure": "a measured one from the Crystallography Open Database", "before_relaxation": {"space_group": "Pbca", "cell": {"a": 5.123, "b": 10.207, "c": 14.823}, "sites": [["Ca", "8c", 0.1538, 0.2259, 0.1876], ["Ca", "8c", 0.2414, 0.5097, 0.565], ["Si", "8c", 0.1828, 0.23, 0.4372], ["Si", "8c", 0.2265, 0.5166, 0.8121], ["N", "8c", 0.0949, 0.5226, 0.2155], ["N", "8c", 0.1495, 0.7239, 0.0354], ["N", "8c", 0.1972, 0.5732, 0.409], ["N", "8c", 0.2238, 0.1798, 0.8382]]}}, "values": {"volume_Å3_per_atom": 11.86, "density_g_per_cm3": 3.37, "formation_energy_eV_per_atom": -1.361, "band_gap_eV": 3.7, "least_direct_gap_eV": 3.7, "magnetic_order": "none"}, "measured": ["Measured at 150 K: a = 5.123 Å, b = 10.207 Å and c = 14.823 Å (Gál et al., Inorganic Chemistry, 2004; COD 4311197). The relaxed volume is 2.0% smaller. In the measured cell, the relaxed fractional coordinates put every atom within 0.06 Å of its measured place."], "notes_on_the_results": {"notes": ["Relaxed CaSiN₂: space group Pbca, 64 atoms in the primitive cell, 11.86 Å³ per atom, 3.37 g/cm³", "Neighbours: Ca1 has 8 N at 2.43 to 3.04 Å, 2 Si at 3.01 and 3.10 Å and 1 Ca at 3.04 Å. Ca2 has 6 N (4 at 2.38 to 2.44 and 2 at 2.79 to 3.02 Å) and 1 Si at 2.93 Å [2 more N at 3.24 to 3.30 Å]. Si1 and Si2 have 4 N at 1.73 to 1.77 Å [SiN₄ tetrahedron, angles 103 to 121°]. N1 and N3 have 2 Si at 1.74 to 1.77 Å (124 to 127° apart) and 4 Ca (2 at 2.38 to 2.44 and 2 at 2.74 to 3.04 Å). N2 and N4 have 2 Si at 1.73 to 1.75 Å (130 to 134° apart) and 3 Ca (2 at 2.43 to 2.46 and 1 at 2.79 to 3.01 Å). The shortest Si–Si distance is 3.11 Å.", "Formation energy: −1.361 eV per atom, from fcc Ca (space group Fm-3m), Si (space group Fd-3m) and N₂ molecules.", "Magnetism: no moments survive from a start with parallel spins.", "Band gap (revPBE+D3): 3.70 eV, direct, at Γ. The conduction bands are as low at a point near k = (0, 0.17, 0), to within 0.01 eV. Here k is in the reciprocal axes of the conventional cell."]}, "run_times": {"this_calculation": ["The learned potential PET-MAD, first guess at the structure, which DFT may not use (64 atoms): 13 s on 4 vCPUs (Intel Xeon).", "revPBE+D3 single point, 2 runs (64 atoms): 36 s (60 k-points) and 42 s (16 k-points, spin-polarised) on 16 vCPUs (Intel Xeon).", "revPBE+D3 relaxation (64 atoms, 16 k-points, 6 steps): 31 s on 16 vCPUs (AMD EPYC).", "revPBE+D3 single point with band energies, 2 runs (64 atoms, 16 k-points): 13 s (bands at 4 k-points) and 28 s (bands at 36 k-points) on 16 vCPUs (AMD EPYC).", "s-dftd3, D3 dispersion energies at several volumes (64 atoms): 1 s on 4 vCPUs (Intel Xeon).", "Together these used 41 vCPU-minutes."]}}